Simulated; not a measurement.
{"formula": "C15H13BrO3S", "space_group": "P2_1", "property": "orbital make-up of the electronic states", "method": {"name": "r²SCAN+rVV10, with Löwdin's projections of the states", "program": "our DFT code", "known_error": "In our tests on 61 crystals, our DFT code and VASP agreed within 0.05 eV on a centre and 1 point on a share nine times in ten, but another choice of orbitals often changes a share by 10 to 60% of itself, and typically moves a centre by 0.1 eV, or by 0.3 for an early metal's d and 0.7 for a metal's p."}, "notes": ["Our DFT code projects the states on free atoms' orbitals, made orthogonal by Löwdin's method, and our own script averages over energy, so counts and shares are approximate.", "A shell's centre is the mean energy of the middle 80% of its filled states, over all its element's atoms, and its marks are the means around their 10% and 90% points. Its count includes its share of the bonds, so a formally empty shell has one too.", "What a shell has below the lowest energy that is counted, as in the 2s bands of N, O and F, is left out, so its count can be short.", "Energies are from the valence-band top, and states are counted down to −12 eV. A shell may have gaps between its marks, so its centre is a mean and needn't be a level. Weight in a distant band can pull a mark far out, and the centre too.", "The shares of the highest filled and the lowest empty state are means over any states that are degenerate with them. Those within 0.3 eV can differ, since a flatter band nearby can outweigh that state.", "The rest of the states lies in shells that aren't named, such as most elements' outer s, or in no orbital, as between the atoms.", "These states are calculated without spin–orbit coupling, which would split Br 4p."], "caution": "The crystal's structure or ground state is in some doubt; see the notes after the results.", "values": {"filled_shells": {"C 2p": {"electrons_per_atom": 2.7, "centre_eV": -5.33, "lower_mark_eV": -9.2, "upper_mark_eV": -1.4}, "H 1s": {"electrons_per_atom": 0.7, "centre_eV": -5.99, "lower_mark_eV": -9.4, "upper_mark_eV": -3.3}, "O 2p": {"electrons_per_atom": 4.3, "centre_eV": -4.35, "lower_mark_eV": -8.1, "upper_mark_eV": -0.9}, "S 3p": {"electrons_per_atom": 3.6, "centre_eV": -3.69, "lower_mark_eV": -7.5, "upper_mark_eV": -1.2}, "Br 4p": {"electrons_per_atom": 5.0, "centre_eV": -3.23, "lower_mark_eV": -6.4, "upper_mark_eV": -1.6}}, "shares_within_0.3_eV_of_the_valence_band_top_percent": {"C 2p": 63, "O 2p": 32, "H 1s": 3, "Br 4p": 1, "the rest": 1}, "shares_within_0.3_eV_of_the_conduction_band_bottom_percent": {"C 2p": 76, "O 2p": 14, "S 3p": 5, "Br 4p": 1, "H 1s": 1, "the rest": 4}, "shares_of_the_highest_filled_state_percent": {"C 2p": 65, "O 2p": 30, "H 1s": 3, "the rest": 1}, "shares_of_the_lowest_empty_state_percent": {"C 2p": 73, "O 2p": 16, "S 3p": 5, "Br 4p": 1, "H 1s": 1, "the rest": 4}}, "structure": {"cell": {"a": 5.118, "b": 8.983, "c": 14.758, "beta": 94.41}, "sites": [["C", "2a", 0.0142, 0, 0.3704], ["C", "2a", 0.0466, 0.5715, 0.3553], ["C", "2a", 0.0781, 0.6662, 0.1754], ["C", "2a", 0.0878, 0.7234, 0.0888], ["C", "2a", 0.1608, 0.4608, 0.7083], ["C", "2a", 0.2141, 0.1152, 0.362], ["C", "2a", 0.2565, 0.7141, 0.2459], ["C", "2a", 0.2855, 0.2115, 0.2947], ["C", "2a", 0.2769, 0.8293, 0.0703], ["C", "2a", 0.3685, 0.3709, 0.699], ["C", "2a", 0.4041, 0.7761, 0.5908], ["C", "2a", 0.4491, 0.8206, 0.2281], ["C", "2a", 0.4557, 0.8764, 0.1393], ["C", "2a", 0.4712, 0.9817, 0.9632], ["C", "2a", 0.5026, 0.3023, 0.3209], ["H", "2a", 0.0497, 0.1858, 0.966], ["H", "2a", 0.0694, 0.0844, 0.8117], ["H", "2a", 0.0443, 0.4671, 0.3173], ["H", "2a", 0.0809, 0.5478, 0.4274], ["H", "2a", 0.1405, 0.1293, 0.6577], ["H", "2a", 0.1168, 0.5037, 0.7737], ["H", "2a", 0.2436, 0.8306, 0.5517], ["H", "2a", 0.3335, 0.4334, 0.0229], ["H", "2a", 0.4003, 0.3323, 0.631], ["H", "2a", 0.3985, 0.4591, 0.8736], ["H", "2a", 0.4186, 0.8844, 0.7231], ["H", "2a", 0.4417, 1.0071, 0.8911], ["H", "2a", 0.4576, 0.084, 1.0029], ["O", "2a", -0.0028, 0.4374, 0.5553], ["O", "2a", 0.2579, 0.664, 0.3322], ["O", "2a", 0.2717, 0.8788, 0.9827], ["S", "2a", 0.4215, 0.1422, 0.4589], ["Br", "2a", 0.1119, 0.2394, 0.1779]], "relaxed_in": "r²SCAN+rVV10", "starting_structure": "a measured one from the Crystallography Open Database"}, "ground_state": {"method": "r²SCAN+rVV10", "program": "our DFT code", "energy_above_hull_meV_per_atom": 263, "magnetic_order": "none"}, "notes_on_the_results": {"notes": ["The remaining notes are on the crystal's structure and ground state.", "Its volume ends 6% smaller than in the measured structure from which it began. The calculation leaves out thermal and zero-point expansion.", "In our tests on crystals of molecules, so narrow a gap in r²SCAN+rVV10 was typically 25 to 40% narrower than HSE06's, which may itself be too narrow."]}, "run_times": {"this_property": ["Our DFT code, r²SCAN+rVV10 single point with density of states (66 atoms, 45 k-points, 308-point k-mesh for the density of states): 4.0 min on 16 vCPUs (AMD EPYC)."]}}